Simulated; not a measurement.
{"material": "ScRh₃ on AlN(0001)", "family": "contacts to nitride semiconductors", "design": {"semiconductor": "AlN", "face": "(0001)", "contact": "ScRh3"}, "name": "ScRh₃ on AlN(0001)", "semiconductor": "AlN", "semiconductor_face": "(0001)", "contact": "ScRh3", "contact_structure": "relaxed from COD 2310176", "contact_space_group": "Pm-3m", "spin": "none, so any magnetic order is left out", "terminating_element": null, "segregated_element": null, "method": "Periodic cells of alternating semiconductor and contact, each with two interfaces and its own orientation of the contact, which takes the strain. The learned potential PET-MAD chose each cell's endings and arrangement. Our DFT code then relaxed all but the semiconductor's middle in r²SCAN (PAW, 480 eV). A barrier joins r²SCAN's Fermi level to the bulk's HSE06 band edges through the electrostatic potential in that middle, with spin–orbit coupling in the valence edge. It is the named face's, and the interface energy is the mean of that face's and the opposite one's. The interface energy is against the bulk semiconductor and the strained contact, whose strain energy is the learned potential's, at the chemical potentials given, which are in the middle of any range that is left free, and against the pure element for any added atoms. That with no reservoir has each cell at the potentials that favour it least, of those that the two crystals allow. A relaxation has settled once its forces are under 0.12 eV/Å and the next step promises under 0.03 eV, or once they are under 0.35 eV/Å and two steps have gained under 0.03 eV.", "check_against_measurements": {"summary": "This method failed its comparison with measurements on such contacts. Against published electron barriers of 13 contacts on GaN and AlN, it was 1.16 eV off (root mean square), though studies of n-type and p-type layers differ by more than that among themselves. Within one study, the difference between two contacts was 1.00 eV off, which is worse than the 0.42 eV of predicting none. AlGaN₂, BN, most compounds and interface energies are unchecked. That comparison came before the search was made to favour stoichiometric faces, and a rerun of most of its cases was still worse than predicting none. The calculated gaps of GaN and AlN are 3.15 and 5.61 eV, against a measured 3.43 (Liu et al., MRS Proceedings) and 6.02 (Physical Review B 82, 075208, 2010). So these values are this method's, and aren't known to be a real contact's.", "properties": {}}, "notes": ["with one cell, the barrier is that of the arrangement found, and another search could give a different one", "on this polar face the barrier is rough, as the potential's slope in the semiconductor's middle is followed in a straight line to the face", "every interface is clean and at 0 K; the search lets the outer 3 to 4 Å of each crystal mix, which for a reactive metal can take up most or all of the contact, as that may be only 11 Å thick", "the search is short and can miss the lowest arrangement, and the barriers have no image lowering or band bending", "the k-mesh is shifted to leave out the zone's centre, so states at a band's very edge aren't sampled; a negative barrier means that the Fermi level lies in the band, and its size is rough", "VASP supplied the band edges' small steps from the k-mesh to the true extrema, and the spin–orbit shift", "in choosing the cells, any more or less N than a stoichiometric face has was priced at whichever end of the semiconductor's range of chemical potentials favours it least", "the search could add or remove outer atoms, so the element that meets the contact needn't be the one that usually ends this face"], "electron_barrier_eV": 3.09, "hole_barrier_eV": 2.52, "hse06_band_gap_eV": 5.61, "interface_energy_J_per_m2": 1.18, "interface_energy_with_no_reservoir_J_per_m2": 2.02, "values_are": "means over the cells", "cells_without_a_result": 0, "barrier_standard_error_eV": 0.27, "barrier_standard_error_is": "from the 0.27 eV by which such a contact's cells usually scatter", "chemical_potentials_against_the_elements_eV": {"Al": -1.63, "N": -1.63, "Sc": -1.31, "Rh": -0.44}, "cells": [{"contact_face": "(111)", "contact_strains_percent": [-2.4, -2.4], "area_angstrom2": 25.1, "formula": "Al27N27Rh15Sc7", "electron_barrier_eV": 3.09, "hole_barrier_eV": 2.52, "interface_energy_J_per_m2": 1.18, "rough_electron_barrier_at_the_opposite_face_eV": 1.72, "k_mesh": [6, 6, 1], "largest_force_eV_per_angstrom": 0.086, "relaxation_settled": true, "thickest_mixed_layer_angstrom": 0.0, "contact_atoms": 22, "contact_atoms_over_3.6_angstrom_from_the_semiconductors": 16, "structure_from_the_learned_potential": {"lattice_angstrom": [[0.0, 5.38, 0.0], [-4.659, -2.69, 0.0], [-0.012, 1.804, 35.957]], "species": ["Rh", "Rh", "Rh", "Sc", "Sc", "Sc", "N", "N", "N", "Al", "Al", "Al", "N", "N", "N", "Al", "Al", "Al", "N", "N", "N", "Al", "Al", "Al", "N", "N", "N", "Al", "Al", "Al", "N", "N", "N", "Al", "Al", "Al", "N", "N", "N", "Al", "Al", "Al", "N", "N", "N", "Al", "Al", "Al", "N", "N", "N", "Al", "Al", "Al", "N", "N", "N", "Al", "Al", "Al", "Rh", "Rh", "Rh", "Sc", "Rh", "Rh", "Rh", "Sc", "Rh", "Sc", "Rh", "Rh", "Rh", "Sc", "Rh", "Rh"], "cartesian_positions_angstrom": [[-1.549, 3.589, -14.09], [-3.889, -0.462, -14.088], [-3.87, 2.227, -14.084], [-1.55, 0.891, -14.018], [-3.103, -1.797, -11.974], [-4.657, 0.894, -11.938], [-4.603, 2.655, -10.362], [-1.553, 2.753, -10.361], [-3.163, -0.034, -10.361], [-0.048, 1.76, -9.657], [-1.555, -0.842, -9.657], [-3.056, 1.765, -9.656], [-0.011, 1.786, -7.792], [-1.554, -0.886, -7.792], [-3.096, 1.786, -7.791], [-3.111, -0.004, -7.16], [-4.655, 2.686, -7.16], [-1.553, 2.694, -7.16], [-3.108, -0.002, -5.287], [0.001, -0.002, -5.287], [-1.553, 2.691, -5.287], [-0.001, 1.792, -4.666], [-1.553, 4.483, -4.666], [-3.106, 1.792, -4.666], [0.0, 1.793, -2.781], [-1.553, 4.483, -2.781], [-3.106, 1.793, -2.781], [-3.106, 0.0, -2.193], [0.0, 0.0, -2.193], [-1.553, 2.69, -2.193], [-3.106, 0.0, -0.294], [0.0, 0.0, -0.294], [-1.553, 2.69, -0.294], [0.0, 1.793, 0.294], [-1.553, 4.483, 0.294], [-3.106, 1.793, 0.294], [0.0, 1.793, 2.193], [-1.553, 4.483, 2.193], [-3.106, 1.793, 2.193], [-3.106, 0.0, 2.781], [0.0, 0.0, 2.781], [-1.553, 2.69, 2.781], [-3.106, 0.0, 4.689], [-0.0, 0.0, 4.674], [-1.553, 2.69, 4.692], [0.001, 1.785, 5.266], [-1.547, 4.488, 5.266], [-3.114, 1.796, 5.267], [-1.539, -0.884, 7.176], [-4.656, -0.913, 7.176], [-3.122, 1.8, 7.176], [-1.552, 2.691, 7.715], [-3.106, 0.001, 7.73], [0.0, 0.002, 7.798], [-1.553, 2.69, 9.596], [-3.106, 0.001, 9.624], [-0.001, 5.38, 9.81], [-1.608, 4.444, 10.277], [-3.044, 1.766, 10.277], [-0.007, 1.861, 10.278], [-2.304, 4.021, 12.691], [-2.336, 1.379, 12.693], [-0.034, 2.674, 12.695], [-0.005, 0.003, 12.717], [-1.561, -0.013, 15.003], [-3.873, 1.351, 15.002], [-3.9, -1.334, 15.004], [-1.56, 2.695, 15.024], [-0.79, 1.344, 17.281], [-3.113, 0.005, 17.282], [-3.11, 2.699, 17.281], [-0.777, 4.031, 17.282], [-2.332, 4.035, 19.565], [-0.006, 0.006, 19.544], [-0.009, 2.691, 19.566], [-2.336, 1.351, 19.566]]}, "structure_relaxed_in_r2scan": {"lattice_angstrom": [[0.0, 5.38, 0.0], [-4.659, -2.69, 0.0], [-0.008, 1.8, 35.953]], "species": ["Rh", "Rh", "Rh", "Sc", "Sc", "Sc", "N", "N", "N", "Al", "Al", "Al", "N", "N", "N", "Al", "Al", "Al", "N", "N", "N", "Al", "Al", "Al", "N", "N", "N", "Al", "Al", "Al", "N", "N", "N", "Al", "Al", "Al", "N", "N", "N", "Al", "Al", "Al", "N", "N", "N", "Al", "Al", "Al", "N", "N", "N", "Al", "Al", "Al", "N", "N", "N", "Al", "Al", "Al", "Rh", "Rh", "Rh", "Sc", "Rh", "Rh", "Rh", "Sc", "Rh", "Sc", "Rh", "Rh", "Rh", "Sc", "Rh", "Rh"], "cartesian_positions_angstrom": [[-1.561, 3.592, -14.088], [-3.886, -0.467, -14.086], [-3.865, 2.243, -14.086], [-1.554, 0.891, -14.039], [-3.103, -1.794, -11.986], [-4.657, 0.895, -11.999], [-4.601, 2.659, -10.306], [-1.554, 2.755, -10.306], [-3.161, -0.034, -10.306], [-0.046, 1.767, -9.66], [-1.552, -0.844, -9.66], [-3.06, 1.766, -9.66], [-0.01, 1.787, -7.766], [-1.552, -0.885, -7.766], [-3.096, 1.787, -7.766], [-3.111, -0.003, -7.173], [-4.654, 2.687, -7.173], [-1.553, 2.695, -7.173], [-3.108, -0.001, -5.277], [0.002, -0.001, -5.277], [-1.553, 2.692, -5.277], [-0.001, 1.793, -4.676], [-1.553, 4.484, -4.676], [-3.105, 1.793, -4.676], [0.0, 1.793, -2.781], [-1.553, 4.483, -2.781], [-3.106, 1.793, -2.781], [-3.106, 0.0, -2.193], [0.0, 0.0, -2.193], [-1.553, 2.69, -2.193], [-3.106, 0.0, -0.294], [0.0, 0.0, -0.294], [-1.553, 2.69, -0.294], [0.0, 1.793, 0.294], [-1.553, 4.483, 0.294], [-3.106, 1.793, 0.294], [0.0, 1.793, 2.193], [-1.553, 4.483, 2.193], [-3.106, 1.793, 2.193], [-3.106, 0.0, 2.781], [0.0, 0.0, 2.781], [-1.553, 2.69, 2.781], [-3.106, 0.0, 4.68], [0.0, 0.0, 4.666], [-1.553, 2.69, 4.684], [0.002, 1.784, 5.273], [-1.546, 4.49, 5.273], [-3.115, 1.796, 5.273], [-1.539, -0.884, 7.169], [-4.654, -0.915, 7.169], [-3.124, 1.798, 7.169], [-1.553, 2.69, 7.723], [-3.105, -0.0, 7.75], [-0.0, 0.0, 7.825], [-1.553, 2.689, 9.578], [-3.104, 0.0, 9.627], [-0.001, 5.382, 9.809], [-1.609, 4.43, 10.3], [-3.035, 1.77, 10.294], [-0.014, 1.871, 10.297], [-2.306, 4.042, 12.702], [-2.346, 1.38, 12.698], [-0.026, 2.664, 12.697], [-0.003, 0.004, 12.75], [-1.563, -0.01, 15.01], [-3.886, 1.346, 15.006], [-3.896, -1.337, 15.013], [-1.564, 2.688, 15.016], [-0.788, 1.339, 17.278], [-3.115, 0.002, 17.292], [-3.118, 2.694, 17.275], [-0.78, 4.036, 17.276], [-2.329, 4.028, 19.548], [-0.007, 0.005, 19.549], [-0.02, 2.694, 19.552], [-2.334, 1.354, 19.547]]}}], "notes_on_the_results": {"notes": ["the search could add or remove atoms at the chemical potentials given, as if from a reservoir, and the interface energy includes what that gained; had the two crystals been their only source, with pure elements left over, the same cells would give 2.02 J/m², or less if those elements reacted in turn"]}, "run_times": ["structure search with the learned potential PET-MAD, 2 runs (76 to 130 atoms): 434 to 1,118 s each on 16 vCPUs (AMD EPYC).", "r²SCAN relaxation in our DFT code (76 atoms): 110 s on 16 vCPUs (AMD EPYC).", "r²SCAN single point in our DFT code (76 atoms): 230 s on 16 vCPUs (Intel Xeon)."]}